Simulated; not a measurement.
{"formula": "ThPa2O7", "space_group": "R-3m", "property": "orbital make-up of the electronic states", "method": {"name": "r²SCAN, with Löwdin's projections of the states", "program": "our DFT code", "known_error": "In our tests on 61 crystals, our DFT code and VASP agreed within 0.05 eV on a centre and 1 point on a share nine times in ten, but another choice of orbitals often changes a share by 10 to 60% of itself, and typically moves a centre by 0.1 eV, or by 0.3 for an early metal's d and 0.7 for a metal's p."}, "notes": ["Our DFT code projects the states on free atoms' orbitals, made orthogonal by Löwdin's method, and our own script averages over energy, so counts and shares are approximate.", "A shell's centre is the mean energy of the middle 80% of its filled states, over all its element's atoms, and its marks are the means around their 10% and 90% points. Its count includes its share of the bonds, so a formally empty shell has one too.", "What a shell has below the lowest energy that is counted, as in the 2s bands of N, O and F, is left out, so its count can be short.", "Energies are from the valence-band top, and states are counted down to −12 eV. A shell may have gaps between its marks, so its centre is a mean and needn't be a level. Weight in a distant band can pull a mark far out, and the centre too.", "In reality the 5f states of Pa are much changed by spin–orbit coupling and by correlation, which are left out, so their figures are only a rough guide.", "The shares of the highest filled and the lowest empty state are means over any states that are degenerate with them. Those within 0.3 eV can differ, since a flatter band nearby can outweigh that state.", "In reality the 5f states of Th and Pa are much changed by spin–orbit coupling and by correlation, which are left out, so their figures are only a rough guide.", "The rest of the states lies in shells that aren't named, such as most elements' outer s, or in no orbital, as between the atoms. Most metals' empty p shells aren't projected on, so their neighbours' counts and shares take in part of that weight.", "The d shells of Th and Pa are wide enough to take in part of the neighbours' states, so their weight in the filled states can be too high.", "The f shell of Th is empty in the free atom, so its count is mixed in from other states, and its weight in the filled states depends much on the projection.", "These states are calculated without spin–orbit coupling, which would split Th 5f and Th 6d.", "The remaining notes are on the crystal's structure and ground state.", "Few compounds of Pa have been made, so a missing competing phase is likelier than usual.", "Where empty 5f levels set the gap, that in r²SCAN can be far narrower than a hybrid functional's, and we haven't tested it against measurement.", "With spin–orbit coupling a gap in r²SCAN is usually too narrow, so it needn't be nearer the real one than the gap without."], "structure": {"cell": {"a": 3.891, "c": 31.831}, "sites": [["Th", "3a", 0, 0, 0], ["Pa", "6c", 0, 0, 0.4345], ["O", "3b", 0, 0, 0.5], ["O", "6c", 0, 0, 0.0754], ["O", "6c", 0, 0, 0.2207], ["O", "6c", 0, 0, 0.3599]], "relaxed_in": "r²SCAN", "starting_structure": "a calculated one from the Alexandria database"}, "values": {"filled_shells": {"Th 6d": {"electrons_per_atom": 1.3, "centre_eV": -3.36, "lower_mark_eV": -4.4, "upper_mark_eV": -1.8}, "Th 5f": {"electrons_per_atom": 0.6, "centre_eV": -2.03, "lower_mark_eV": -3.5, "upper_mark_eV": -0.9}, "Pa 6d": {"electrons_per_atom": 1.5, "centre_eV": -3.1, "lower_mark_eV": -4.2, "upper_mark_eV": -1.3}, "Pa 5f": {"electrons_per_atom": 1.4, "centre_eV": -1.64, "lower_mark_eV": -3.2, "upper_mark_eV": -0.6}, "O 2p": {"electrons_per_atom": 4.6, "centre_eV": -2.09, "lower_mark_eV": -3.9, "upper_mark_eV": -0.5}}, "shares_within_0.3_eV_of_the_valence_band_top_percent": {"O 2p": 91, "Pa 5f": 6, "Pa 6d": 1, "the rest": 2}, "shares_within_0.3_eV_of_the_conduction_band_bottom_percent": {"Pa 5f": 93, "O 2p": 2, "Pa 6d": 1, "Th 5f": 1, "Th 6d": 1, "the rest": 1}, "shares_of_the_highest_filled_state_percent": {"O 2p": 94, "Pa 5f": 2, "Th 5f": 1, "the rest": 3}, "shares_of_the_lowest_empty_state_percent": {"Pa 5f": 90, "Th 6d": 3, "O 2p": 3, "Pa 6d": 2, "the rest": 2}}, "ground_state": {"method": "r²SCAN", "program": "our DFT code", "energy_above_hull_meV_per_atom": 8, "magnetic_order": "none"}, "run_times": {"this_property": ["Our DFT code, r²SCAN single point with density of states (10 atoms, 8×8×8 k-mesh, 17×17×17 k-mesh for the density of states): 34 s on 16 vCPUs (Intel Xeon)."]}}